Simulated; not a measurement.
{"material": "amorphous SiO₂/largely crystalline HfO₂ with an oxide layer of 50% Ba and 50% V", "family": "dipole layers between amorphous silica and largely crystalline hafnia", "design": {"dopant": "Ba", "codopant": "V", "share": 50}, "added_cations_1e14_per_cm2": {"Ba": 3.63, "V": 3.63}, "method": "Learned potentials made this structure. NEP89 quenched the two films, and PET-MAD relaxed them, and then, with every mass set to 25 u, melted the middle of the stack at 5000 K, held it at 3200 K for 4.5 ps, cooled it to 1400 K in 9 ps and then to 100 K, and relaxed it. r²SCAN at 500 eV (PAW, Γ point, dipole correction) then relaxed it for up to 12 steps, towards 0.12 eV/Å. Atoms tagged 0 stayed where the potentials put them, and those tagged 2 moved as one body. The undoped stacks' and crystalline oxides' values were calculated beforehand in the DFT code, with the same PAW files. A threshold shift is the vacuum step of a blank, which is the same stack with a layer of HfO₂, less this stack's.", "check_against_measurements": "This method missed its check: for six elements, differences between mean shifts were 0.32 V off, where 0.25 was allowed and predicting no change gives 0.44. That supports a large change's direction, and not its size. The other quantities are unchecked. No measured shift was compared for Ba. No measured shift was compared for V.", "limits": "There is no silicon channel, gate metal or fixed charge, and the layer was put at the interface by hand. The potentials have no explicit long-range electrostatics. PET-MAD's energies favour large dipoles more than r²SCAN's do, so it probably exaggerates differences between layers. The slab's free faces can set its gap. The melt's height is fixed by an assumed volume for each oxide, which the added thickness mostly repeats.", "note": "This is one small glass. Its step scatters from glass to glass by 0.6 to 1.2 V, depending on the layer, so only the mean of many is a prediction. A state's shares are as the DFT code divides it among the atoms, and another division would give other shares.", "zero_of_the_shifts": "The blank only adds HfO₂ to HfO₂, which should shift nothing, yet its vacuum step lies 0.26 ± 0.05 V from that of the stack with no layer, for an unknown cause. So the zero of these shifts is unsure by about that much, and those from the blank were mostly more negative than the measured ones.", "threshold_shift_of_all_cells_V": {"mean": -0.621, "standard_error": 0.083, "cells": 127, "mean_from_the_stack_with_no_layer": -0.362}, "r2SCAN": {"vacuum_step_hafnia_less_silica_eV": -1.114, "slab_gap_eV": 1.314, "highest_filled_state_shares": {"Si": 0.0, "O": 0.96, "Hf": 0.04, "Ba": 0.0, "V": 0.0}, "lowest_empty_state_shares": {"Si": 0.02, "O": 0.27, "Hf": 0.0, "Ba": 0.0, "V": 0.71}, "threshold_shift_V": -0.278, "largest_force_left_eV_per_angstrom": 0.149, "dopants": {"Ba": {"effective_coordination_number": 5.59, "oxygen_bond_angstrom": 2.699, "share_of_its_oxygens_on_Si": 0.45, "share_of_its_oxygens_on_Hf": 0.5}, "V": {"effective_coordination_number": 3.9, "oxygen_bond_angstrom": 1.711, "share_of_its_oxygens_on_Si": 0.33, "share_of_its_oxygens_on_Hf": 0.53}}, "Si_O_Si_bridges": 44, "oxygens_on_one_Si": 9, "O_O_bonds": 0}, "structure_from_the_learned_potentials": {"cell_angstrom": [10.5, 10.5, 30.0], "elements": "Si O O O O O O O O O Si Si O Si O O O O O Si O O Si Si Si O O Si O O O O O Si Si Si Si O O O Si O Si O O Si O Si O O O O O O O Si Si O O Si O Si Si O O Si O O O O O Si Hf Hf O Hf Hf O O O Hf O Hf O O O O O O O O O O O Hf Hf O O O O O O O O O O O Hf O O O Hf O Hf Hf O Hf O O Hf O Hf Hf O O Hf O O Hf O O Hf Hf O Hf O O O Hf O Hf O O Hf O Ba O O O O Ba O O Ba V V Ba O O O O O V O V O", "tags": "0100100000001111101000011001101000111101010101101010101100100110000111101112121222122222222111221122211212211212121112121222111221112121111212211111111111111111111111", "positions_angstrom": [[1.001, 0.464, 6.347], [9.237, 9.137, 12.811], [0.733, 9.462, 5.721], [10.414, 1.648, 6.006], [0.92, 7.933, 12.621], [9.079, 9.995, 8.685], [3.467, 5.588, 7.56], [7.79, 6.24, 5.359], [2.524, 7.428, 5.734], [0.857, 7.606, 7.672], [3.625, 1.691, 6.811], [9.263, 5.832, 5.942], [9.49, 1.944, 12.551], [4.656, 8.942, 11.684], [6.988, 2.559, 12.841], [8.733, 4.506, 12.133], [8.023, 4.888, 9.588], [1.061, 4.887, 7.909], [3.426, 7.907, 11.944], [0.24, 6.236, 8.302], [2.949, 3.075, 7.298], [9.174, 3.035, 8.039], [0.988, 7.881, 6.07], [9.179, 5.355, 10.658], [1.013, 3.025, 10.36], [4.939, 6.402, 5.411], [7.831, 2.153, 5.981], [0.568, 1.705, 12.839], [10.286, 6.407, 9.868], [4.55, 7.909, 7.492], [4.803, 1.731, 10.336], [6.599, 3.22, 8.039], [0.977, 0.293, 7.953], [2.572, 4.368, 8.172], [8.265, 2.945, 11.964], [0.016, 0.113, 9.251], [2.419, 7.727, 13.185], [7.57, 9.074, 10.529], [10.41, 6.859, 5.35], [5.999, 8.088, 12.164], [3.802, 6.824, 6.526], [7.961, 2.497, 10.397], [9.294, 2.764, 6.415], [10.356, 4.087, 10.454], [5.089, 1.95, 6.143], [7.011, 7.608, 10.952], [2.392, 3.718, 9.702], [7.906, 3.385, 9.016], [1.553, 2.609, 11.887], [3.947, 0.714, 8.045], [0.315, 9.557, 10.484], [9.305, 6.053, 7.566], [4.626, 9.598, 10.209], [6.349, 5.993, 7.521], [0.34, 1.601, 9.897], [2.771, 5.777, 15.531], [7.565, 9.588, 9.015], [6.233, 4.165, 5.585], [0.916, 0.135, 12.737], [6.339, 5.727, 5.915], [6.504, 0.295, 8.789], [4.954, 0.523, 9.337], [0.146, 9.327, 12.092], [2.498, 0.951, 5.9], [7.126, 8.416, 7.996], [6.422, 2.822, 6.452], [9.533, 4.225, 5.69], [8.247, 6.694, 11.392], [5.94, 7.069, 9.834], [1.618, 4.608, 15.599], [8.115, 0.648, 18.404], [5.906, 7.376, 8.227], [8.126, 2.37, 17.025], [8.826, 3.208, 20.477], [4.262, 5.134, 15.706], [8.796, 7.075, 24.222], [4.522, 8.162, 20.231], [1.792, 8.329, 22.637], [0.066, 9.43, 21.049], [1.796, 0.354, 22.832], [3.545, 9.741, 23.121], [5.295, 8.329, 22.639], [2.7, 2.615, 18.53], [0.048, 5.925, 24.645], [3.545, 3.118, 24.592], [8.795, 5.602, 22.836], [0.045, 8.365, 24.594], [5.294, 3.078, 22.636], [7.041, 3.117, 24.592], [7.045, 8.367, 24.597], [3.546, 0.678, 24.646], [8.974, 0.895, 15.924], [9.707, 1.499, 20.464], [0.222, 9.746, 18.527], [3.546, 4.49, 23.121], [0.045, 9.74, 23.124], [2.086, 4.394, 18.764], [5.363, 9.426, 18.559], [0.046, 3.116, 24.59], [7.044, 0.678, 24.65], [1.796, 3.08, 22.636], [10.449, 8.265, 16.283], [10.419, 4.571, 20.955], [3.546, 5.927, 24.648], [1.131, 2.271, 17.111], [8.794, 8.329, 22.639], [5.297, 0.354, 22.832], [6.133, 0.676, 19.332], [3.235, 6.811, 20.551], [5.294, 5.604, 22.832], [3.761, 2.695, 16.7], [7.045, 9.74, 23.126], [2.685, 8.922, 14.282], [1.797, 7.074, 24.219], [5.396, 3.639, 20.457], [6.683, 3.657, 16.197], [6.641, 8.094, 17.782], [8.794, 0.353, 22.836], [5.02, 1.2, 14.626], [5.296, 1.825, 24.219], [7.108, 9.996, 20.767], [8.795, 1.825, 24.221], [5.295, 7.075, 24.222], [7.044, 5.928, 24.646], [1.002, 2.166, 14.344], [1.262, 7.92, 17.83], [6.146, 1.334, 17.239], [0.046, 0.677, 24.646], [1.796, 1.826, 24.219], [0.671, 6.739, 19.254], [8.377, 8.582, 18.622], [1.809, 5.425, 20.39], [7.044, 4.491, 23.121], [1.84, 1.365, 19.678], [0.046, 4.49, 23.12], [6.92, 2.212, 20.349], [7.144, 4.586, 20.99], [9.552, 3.54, 15.859], [1.804, 10.032, 20.193], [1.798, 5.604, 22.829], [9.024, 10.247, 20.076], [3.541, 8.368, 24.591], [8.794, 3.079, 22.637], [9.235, 9.699, 16.977], [2.616, 6.323, 13.975], [9.044, 7.004, 14.217], [5.312, 4.46, 18.452], [4.542, 10.139, 12.814], [3.667, 9.846, 21.018], [6.116, 7.153, 19.507], [4.467, 2.812, 12.319], [4.535, 2.01, 19.406], [6.517, 6.28, 16.8], [8.663, 6.735, 20.455], [0.675, 3.138, 15.766], [4.147, 9.815, 14.596], [7.472, 0.164, 13.691], [3.725, 10.484, 16.342], [8.704, 3.481, 18.51], [3.561, 4.274, 20.987], [7.667, 8.811, 16.108], [5.246, 8.744, 14.984], [4.703, 1.383, 16.284], [2.733, 8.818, 18.878], [5.636, 4.833, 16.836], [2.503, 6.893, 16.624]]}, "structure_after_r2SCAN": {"cell_angstrom": [10.5, 10.5, 30.0], "elements": "Si O O O O O O O O O Si Si O Si O O O O O Si O O Si Si Si O O Si O O O O O Si Si Si Si O O O Si O Si O O Si O Si O O O O O O O Si Si O O Si O Si Si O O Si O O O O O Si Hf Hf O Hf Hf O O O Hf O Hf O O O O O O O O O O O Hf Hf O O O O O O O O O O O Hf O O O Hf O Hf Hf O Hf O O Hf O Hf Hf O O Hf O O Hf O O Hf Hf O Hf O O O Hf O Hf O O Hf O Ba O O O O Ba O O Ba V V Ba O O O O O V O V O", "tags": "0100100000001111101000011001101000111101010101101010101100100110000111101112121222122222222111221122211212211212121112121222111221112121111212211111111111111111111111", "positions_angstrom": [[1.001, 0.464, 6.347], [9.113, 9.25, 12.721], [0.733, 9.462, 5.721], [10.414, 1.648, 6.006], [0.781, 8.002, 12.526], [9.079, 9.995, 8.685], [3.467, 5.588, 7.56], [7.79, 6.24, 5.359], [2.524, 7.428, 5.734], [0.857, 7.606, 7.672], [3.625, 1.691, 6.811], [9.263, 5.832, 5.942], [9.455, 2.016, 12.525], [4.587, 8.962, 11.646], [6.94, 2.743, 12.813], [8.779, 4.581, 12.111], [8.009, 4.898, 9.572], [1.061, 4.887, 7.909], [3.302, 7.986, 11.792], [0.24, 6.236, 8.302], [2.949, 3.075, 7.298], [9.174, 3.035, 8.039], [0.988, 7.881, 6.07], [9.176, 5.384, 10.625], [0.999, 3.049, 10.348], [4.939, 6.402, 5.411], [7.831, 2.153, 5.981], [0.524, 1.762, 12.843], [10.276, 6.44, 9.86], [4.55, 7.909, 7.492], [4.84, 1.733, 10.353], [6.599, 3.22, 8.039], [0.977, 0.293, 7.953], [2.572, 4.368, 8.172], [8.256, 3.034, 11.967], [0.006, 0.148, 9.237], [2.288, 7.803, 13.025], [7.491, 9.095, 10.533], [10.41, 6.859, 5.35], [5.904, 8.062, 12.137], [3.802, 6.824, 6.526], [7.961, 2.528, 10.408], [9.294, 2.764, 6.415], [10.358, 4.125, 10.408], [5.089, 1.95, 6.143], [6.95, 7.621, 10.939], [2.401, 3.738, 9.707], [7.906, 3.385, 9.016], [1.518, 2.645, 11.872], [3.947, 0.714, 8.045], [0.303, 9.618, 10.466], [9.305, 6.053, 7.566], [4.626, 9.617, 10.181], [6.349, 5.993, 7.521], [0.322, 1.644, 9.857], [2.6, 5.911, 15.306], [7.565, 9.588, 9.015], [6.233, 4.165, 5.585], [0.846, 0.188, 12.729], [6.339, 5.727, 5.915], [6.504, 0.295, 8.789], [4.959, 0.54, 9.334], [0.04, 9.418, 12.06], [2.498, 0.951, 5.9], [7.126, 8.416, 7.996], [6.422, 2.822, 6.452], [9.533, 4.225, 5.69], [8.201, 6.723, 11.338], [5.893, 7.053, 9.825], [1.416, 4.8, 15.367], [7.889, 0.911, 17.961], [5.906, 7.376, 8.227], [7.909, 2.588, 16.585], [8.612, 3.455, 20.017], [4.1, 5.294, 15.448], [8.552, 7.305, 23.76], [4.271, 8.41, 19.724], [1.548, 8.559, 22.176], [-0.168, 9.69, 20.606], [1.551, 0.585, 22.371], [3.3, 9.972, 22.66], [5.05, 8.56, 22.178], [2.532, 3.064, 18.486], [-0.196, 6.155, 24.184], [3.3, 3.348, 24.131], [8.551, 5.833, 22.374], [-0.199, 8.595, 24.133], [5.049, 3.309, 22.174], [6.796, 3.347, 24.13], [6.8, 8.598, 24.135], [3.302, 0.908, 24.184], [8.783, 1.108, 15.516], [9.495, 1.754, 19.983], [0.034, 10.005, 18.104], [3.301, 4.72, 22.66], [-0.199, 9.97, 22.662], [1.702, 4.815, 18.279], [5.135, 9.724, 18.102], [-0.199, 3.347, 24.129], [6.8, 0.908, 24.189], [1.551, 3.31, 22.175], [10.304, 8.475, 15.891], [10.164, 4.832, 20.504], [3.301, 6.158, 24.187], [0.83, 2.612, 17.05], [8.55, 8.56, 22.178], [5.052, 0.584, 22.37], [5.941, 0.901, 18.906], [3.068, 6.994, 20.142], [5.05, 5.834, 22.371], [3.408, 2.966, 16.547], [6.8, 9.97, 22.664], [2.576, 8.961, 14.163], [1.552, 7.305, 23.758], [5.221, 3.82, 20.05], [6.482, 3.87, 15.742], [6.359, 8.395, 17.2], [8.55, 0.583, 22.375], [4.596, 1.463, 14.378], [5.051, 2.055, 23.758], [6.898, 10.202, 20.332], [8.55, 2.056, 23.76], [5.05, 7.305, 23.76], [6.799, 6.159, 24.184], [0.964, 2.216, 14.337], [1.079, 8.174, 17.435], [5.877, 1.617, 16.833], [-0.199, 0.908, 24.185], [1.552, 2.057, 23.758], [0.391, 7.115, 18.912], [8.092, 8.871, 18.123], [1.514, 5.758, 19.937], [6.799, 4.721, 22.659], [1.654, 1.646, 19.4], [-0.198, 4.721, 22.659], [6.734, 2.432, 19.966], [6.916, 4.842, 20.54], [9.367, 3.739, 15.504], [1.578, 10.292, 19.782], [1.553, 5.835, 22.368], [8.808, 10.501, 19.629], [3.297, 8.599, 24.13], [8.55, 3.309, 22.176], [9.068, 9.915, 16.544], [2.507, 6.381, 13.734], [8.875, 7.028, 14.097], [5.201, 4.68, 18.074], [4.498, 10.109, 12.811], [3.442, 10.076, 20.578], [5.84, 7.422, 18.91], [4.455, 3.182, 12.116], [4.372, 2.208, 19.035], [6.452, 6.495, 16.348], [8.331, 7.002, 19.964], [0.495, 3.332, 15.616], [3.924, 9.957, 14.56], [7.235, 0.228, 13.405], [3.354, 10.752, 16.13], [8.402, 3.748, 18.066], [3.232, 4.307, 20.326], [7.573, 8.998, 15.589], [5.024, 8.989, 15.24], [4.333, 1.679, 16.04], [2.55, 9.059, 18.477], [5.536, 5.065, 16.466], [2.355, 7.074, 16.352]]}, "run_times": ["melt and quench of 2 cells with the learned potential PET-MAD, 64 runs (166 atoms): 2,913 to 5,235 s each on 4 vCPUs (AMD EPYC, Intel Xeon).", "r²SCAN relaxation, 128 runs (166 atoms): 122 to 1,188 s each on 16 vCPUs (AMD EPYC, Intel Xeon).", "HSE06 single point, 4 runs (166 atoms): 581 to 1,053 s each on 16 vCPUs (AMD EPYC)."]}